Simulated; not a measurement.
{"capacitor": "A film of wurtzite Ga₀.₆₇Sc₀.₃₃N (0001), 8 cation planes thick, at the polar bulk's lattice, between C-ended TiC(111) electrodes", "model": "It's a periodic stack at 0 K, which starts as one domain with abrupt, coherent interfaces, though the search may move their outermost anions. One slab of the electrode joins the film's top to the next image's bottom, which shorts the capacitor. The cell's area is 28.4 Å², each plane has 3 of the film's cations, and the electrodes are strained onto it. The alloy is one ordered arrangement, with the same composition in every layer, and its rarer cations in zigzag chains of neighbours across the film, so its gap can differ from a random alloy's. Unless a change is named, the film starts stoichiometric, in whole bilayers. Polarisation is counted from the flat, layered form's, so it points to the metal-polar face.", "method": "Plane-wave PAW DFT in VASP 6.6.1 at 520 eV, with 5 irreducible k-points, Gaussian smearing of 0.15 eV and no spin. For each face the learned potential PET-MAD proposed structures, from a basin-hopping search of the registry and the outermost atoms' places, at one orientation of the electrode. Where it found several low ones, they were ranked by three DFT steps each, in a film of 6 cation planes whose middle was held as in the bulk. The whole stack's atoms and its third cell vector were then relaxed in r²SCAN+rVV10, with PET-MAD proposing the steps. Every other method is a single point on that structure. A barrier is the distance from the Fermi level to the film's band edge, extrapolated to its outermost cations along the straight line of the electrostatic potential at its middle's atoms, whose slope is the field. In a polar (001) fluorite that line is fitted with a tail from each face, which falls to 31% a plane, so its field is the one that the middle would have without the faces' distortions. r²SCAN+rVV10's edges are those of a crystal that repeats the film's middle, on a Γ-centred mesh and without spin–orbit coupling. Each other method's edges are those, moved by its difference from r²SCAN+rVV10 in the bulk. r²SCAN+rVV10, PBEsol, LDA and RPBE, whose gaps are too small, are each self-consistent in the whole stack. The values with HSE06's edges keep r²SCAN+rVV10's potential and Fermi level in the stack. The polarisation is the Berry phase of the crystal that repeats the middle, and the displacement field adds the electrons' response to the film's field, by PBEsol's optical permittivity. A layer's offset is null where it lacks a fifth or more of the bulk's anions. A contact is a pair within 1.2 times the sum of its covalent radii, and isn't a bond where anions lie between two metals.", "known_errors": "These ideal interfaces miss our marks against measured ones, which are rough, oxidised and full of defects. Our 52 barriers with HSE06's edges are a mean of 0.6 eV (28%) off, counting three that we couldn't calculate as wholly wrong, and their changes between electrodes 0.47 eV (94%), with 71% of signs right. In GaN the Fermi level always came out too near the valence band, by up to 1.2 eV. In our own tests, HSE06 in the whole stack differed from its edges alone by a mean of 0.15 eV, and by up to 0.7 (25%). An electrode twice as thick moved two stacks' barriers by up to 0.07 eV (3%), and Quantum ESPRESSO matched VASP's PBEsol barriers to a mean of 0.01 eV (under 1%). The barriers' changes on switching also miss our mark. Eight are a mean of 0.7 eV (130%) from measured ones, which is worse than guessing no change. SrRuO₃'s screening length on BaTiO₃ is 2.1 and 3.4 times two measured ones. An electrode twice as thick moved two stacks' changes by 0.05 eV (14 and 10%). Faces of nearly the same energy can have very different barriers, and the search can miss a lower one. Between HfO₂, Hf₀.₅Zr₀.₅O₂ and ZrO₂ on one electrode, beyond the usual shift between those films, 30% of the barriers differed by over 0.25 eV (14% of their mean), and the worst by 2.5 eV, which can reverse the change on switching. So such a difference may come from the face that was found, and not from the film or electrode.", "doubts": ["The electrode is strained by up to 6.3%.", "Some of these results are doubtful; see the notes after them."], "the_film's_bulk": {"lattice": "stress-free", "atoms_in_its_cell": 12, "that_cell's_r²SCAN+rVV10_edges_A": [5.725, 5.725, 5.174], "angles_deg": [90.0, 90.0, 120.0], "gaps_eV": {"r²SCAN+rVV10": 3.49, "PBEsol": 3.05, "LDA": 3.09, "RPBE": 3.19, "HSE06": 4.32}, "the_polar_phase's_r²SCAN+rVV10_polarisation_across_the_film_uC_per_cm2": 114.9, "its_PBEsol_optical_permittivity": 6.32}, "the_electrodes": {"crystal": "rock-salt TiC", "face": "C-ended TiC(111)", "r²SCAN+rVV10_bulk_a_b_c_A": [4.319, 4.319, 4.319], "principal_strains_to_fit_the_film_percent": [-6.3, -6.3], "atomic_planes": 7, "atoms_in_its_first_plane": {"C": 4}}, "on_switching": {"about": "The downward state is the upward one inverted. Each polarity has its own lowest interfaces, so these include any change in their bonding or registry, which a real electrode may not follow. The effective screening length is ε₀ times the barrier's change over the displacement field's, and is negative where that bonding outweighs the imperfect screening.", "either_electrode": {"electron_barrier_with_the_polarisation_pointing_away_less_towards_it_eV": {"the_methods_agree_in_sign": "yes"}}}, "polarised_upwards": {"outcome": "It stays polar, with 101% of the bulk's polarisation across its middle.", "between_the_outermost_cation_planes_A": 18.19, "barriers_at_the_bottom_and_top_eV": {"HSE06's edges on r²SCAN+rVV10's line-up": {"for_electrons": [1.78, 1.96], "for_holes": [2.55, 2.37]}, "r²SCAN+rVV10": {"for_electrons": [1.45, 1.63], "for_holes": [2.04, 1.86]}, "PBEsol": {"for_electrons": [1.23, 1.36], "for_holes": [1.82, 1.69]}, "LDA": {"for_electrons": [1.3, 1.41], "for_holes": [1.8, 1.69]}, "RPBE": {"for_electrons": [1.32, 1.46], "for_holes": [1.87, 1.73]}, "PBEsol_on_a_finer_k-mesh": {"for_electrons": [1.23, 1.36], "for_holes": [1.82, 1.69]}}, "r²SCAN+rVV10_in_the_middle": {"upward_polarisation_of_its_structure_at_no_field_uC_per_cm2": 116.5, "upward_displacement_field_uC_per_cm2": 117.1, "strain_across_the_film_percent": 0.1}, "r²SCAN+rVV10_cation_planes_from_the_bottom": {"height_A": [0.0, 2.63, 5.23, 7.82, 10.4, 13.0, 15.59, 18.19], "cations'_offset_above_their_layer's_anions_A": [0.99, 0.59, 0.6, 0.58, 0.58, 0.59, 0.58, 0.61], "that_offset_in_the_bulk_A": [0.58, 0.58, 0.58, 0.58, 0.58, 0.58, 0.58, 0.58], "states_at_the_Fermi_level_per_eV_and_cation": [0.031, 0.0022, 0.00026, 5.2e-05, 8.4e-05, 0.00046, 0.0032, 0.035], "cations'_mean_Bader_charge_e": [1.61, 1.69, 1.69, 1.69, 1.7, 1.7, 1.69, 1.65]}, "r²SCAN+rVV10_interfaces": {"bottom": {"outermost_cations_to_the_electrode's_first_plane_A": 1.63, "that_plane's_buckling_A": 0.98, "outermost_non-metals'_heights_beyond_those_cations_A": {"N": [0.37, 0.47, 2.14]}, "contacts_from_the_film_to_the_electrode": [{"pair": "N–C", "per_nm2": 10.6, "shortest_and_mean_A": [1.37, 1.41]}, {"pair": "Ga–C", "per_nm2": 7.0, "shortest_and_mean_A": [1.99, 2.01]}, {"pair": "N–Ti", "per_nm2": 10.6, "shortest_and_mean_A": [2.02, 2.05]}, {"pair": "Sc–C", "per_nm2": 10.6, "shortest_and_mean_A": [2.29, 2.43]}, {"pair": "Sc–Ti", "per_nm2": 10.6, "shortest_and_mean_A": [3.27, 3.47]}], "this_face_has_reacted": "The electrode took 1 of the film's N in each cell, against 3 of its cations in a plane.", "Bader_charge_of_the_electrode's_nearer_half_e_per_nm2": 2.83, "outermost_non-metals'_mean_Bader_charges_e": {"N": -1.51}, "search": "PET-MAD relaxed 192 structures, and DFT tried 2. In J/m² over the chosen one they had 0.00, 0.31 in r²SCAN+rVV10, roughly, and 0.00, 0.24 on PET-MAD."}, "top": {"outermost_cations_to_the_electrode's_first_plane_A": 2.04, "that_plane's_buckling_A": 0.09, "outermost_non-metals'_heights_beyond_those_cations_A": {"N": [-0.67, -0.58, -0.57]}, "contacts_from_the_film_to_the_electrode": [{"pair": "Ga–C", "per_nm2": 7.0, "shortest_and_mean_A": [2.02, 2.04]}, {"pair": "Sc–C", "per_nm2": 7.0, "shortest_and_mean_A": [2.51, 2.52]}, {"pair": "Sc–Ti", "per_nm2": 3.5, "shortest_and_mean_A": [3.65, 3.65]}], "Bader_charge_of_the_electrode's_nearer_half_e_per_nm2": -3.78, "outermost_non-metals'_mean_Bader_charges_e": {"N": -1.67}, "search": "PET-MAD relaxed 192 structures, and DFT tried 3. In J/m² over the chosen one they had 0.00, 0.12, 0.22 in r²SCAN+rVV10, roughly, and 0.00, 0.12, 0.21 on PET-MAD."}}, "r²SCAN+rVV10_structure": {"formula": "N24Sc8Ga16C16Ti12", "cell_A": [[5.725, 0.0, 0.0], [-2.862, 4.958, 0.0], [-1.503, -2.287, 30.115]], "atoms_x_y_z_A": "C 4.60 0.25 -4.70; C 1.74 0.26 -4.65; C 0.30 2.78 -4.54; C 3.16 2.78 -4.53; Ti 0.31 1.07 -3.46; Ti 3.17 1.07 -3.46; Ti -1.13 3.56 -3.40; Ti 1.72 3.57 -3.15; N 4.58 0.37 -2.14; C 1.68 1.80 -1.93; C 4.61 1.71 -1.86; C 1.83 0.38 -1.75; C 1.84 2.87 -0.95; N -1.03 1.90 -0.47; N 2.10 0.03 -0.37; Sc 2.79 4.85 -0.34; Ga 0.12 3.31 0.06; Ga 2.91 1.73 0.27; N 2.75 4.94 1.95; N 0.09 3.22 2.01; N 2.94 1.75 2.15; Sc -0.96 4.94 2.57; Ga -0.90 1.64 2.63; Ga 1.92 3.33 2.67; N -0.98 1.74 4.59; N 1.87 3.23 4.61; N -0.87 4.96 4.70; Ga 2.89 1.68 5.21; Ga 0.02 3.28 5.23; Sc 5.69 0.01 5.25; N 2.96 1.75 7.17; N 0.09 3.21 7.18; N 5.67 0.00 7.36; Sc 2.00 0.00 7.79; Ga 1.93 3.26 7.83; Ga -0.94 1.69 7.84; N -1.01 1.76 9.78; N 1.86 3.20 9.78; N 2.02 0.00 9.90; Sc 5.70 0.00 10.36; Ga 0.02 3.28 10.43; Ga 2.89 1.69 10.43; N 2.95 1.75 12.36; N 0.09 3.21 12.37; N 5.66 0.01 12.49; Sc 1.98 0.01 12.98; Ga -0.94 1.69 13.01; Ga 1.93 3.27 13.01; N 4.70 1.77 14.95; N 1.86 3.21 14.95; N 2.02 0.02 15.11; Sc 5.68 0.02 15.53; Ga 0.03 3.27 15.59; Ga 2.88 1.71 15.64; N 0.09 3.21 17.52; N 2.94 1.77 17.61; N 5.67 0.04 17.62; Sc -0.89 4.94 18.10; Ga 1.93 3.33 18.23; Ga -0.92 1.68 18.24; C 1.55 3.73 20.18; C -1.13 2.24 20.22; C -1.01 3.66 20.25; C 0.27 4.37 20.27; Ti 4.47 0.54 21.57; Ti 3.06 3.05 21.57; Ti 1.70 0.39 21.71; Ti 0.25 2.94 21.82; C 3.08 1.32 22.81; C 0.24 1.26 22.87; C -1.21 3.79 22.94; C 1.67 3.81 22.96; Ti 1.66 2.12 24.19; Ti -1.20 2.12 24.20; Ti -2.64 4.62 24.21; Ti 0.24 4.61 24.22"}}, "notes_on_the_results": {"doubts": ["In this stack, the bottom electrode's plane 1, counted from the film, rearranged, with atoms 1.2 Å (rms) from its crystal's sites.", "In this stack, the top electrode's plane 1, counted from the film, rearranged, with atoms 1.2 Å (rms) from its crystal's sites.", "In this stack, the bottom face reacted in the search and isn't abrupt, as the electrode took 1 of the film's N in each cell, against 3 of its cations in a plane."]}, "run_times": ["r²SCAN+rVV10 relaxation of the film's bulk crystal in VASP (12 atoms): 2,626 s on 32 vCPUs (AMD EPYC).", "r²SCAN+rVV10, PBEsol, LDA, RPBE, TASK band edges of the film's bulk crystal in VASP (12 atoms): 239 s on 32 vCPUs (AMD EPYC).", "HSE06 band edges of the film's bulk crystal in VASP (12 atoms): 3,749 s on 32 vCPUs (AMD EPYC).", "r²SCAN+rVV10 Berry phases and PBEsol optical permittivity of the film's bulk crystal in VASP (12 atoms): 886 s on 32 vCPUs (AMD EPYC).", "r²SCAN+rVV10 relaxation of an electrode's bulk crystal in VASP (8 atoms): 642 s on 16 vCPUs (AMD EPYC).", "search for an interface's structure with the learned potential PET-MAD, 2 runs (52 atoms): 200 to 330 s each on 32 vCPUs (AMD EPYC).", "first relaxation of a capacitor with the learned potential PET-MAD, 5 runs (64 to 76 atoms): 9 to 15 s each on 8 vCPUs (AMD EPYC).", "r²SCAN+rVV10 relaxation of a capacitor in VASP, with steps from PET-MAD, 5 runs (64 to 76 atoms): 702 to 1,347 s each on 32 vCPUs (AMD EPYC, Intel Xeon).", "r²SCAN+rVV10 single point of a capacitor in VASP, with Bader charges by critic2 (76 atoms): 718 s on 32 vCPUs (AMD EPYC).", "PBEsol, LDA, RPBE single points of a capacitor in VASP (76 atoms): 548 s on 32 vCPUs (Intel Xeon).", "PBEsol single point of a capacitor in VASP (76 atoms): 434 s on 32 vCPUs (AMD EPYC).", "r²SCAN+rVV10 single point of a capacitor with spin in VASP (76 atoms): 1,141 s on 32 vCPUs (Intel Xeon).", "r²SCAN+rVV10 band edges and Berry phase of a crystal that repeats the film's middle in VASP (12 atoms): 102 s on 32 vCPUs (AMD EPYC)."]}